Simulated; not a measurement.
{"formula": "K5YbMo4O16", "space_group": "C2/c", "property": "Bader charges", "method": {"name": "r²SCAN, with Bader's analysis of the density", "program": "our DFT code", "known_error": "In our tests on over 100 crystals, our DFT code's and VASP's mean charges of an element differed by 0.01 e in the median, and by about 0.3 e at most, in perchlorates, where our DFT code's match a calculation with all the electrons."}, "notes": ["Sites are numbered by element in the order of the structure's list, and are given only where an element's atoms differ by 0.05 e or more.", "A Bader charge is not an oxidation state: in a salt it's usually smaller, and in an alloy it also counts how the atoms share the space.", "Our own script averages the atoms' charges, and gives any maximum of the density on a bond between two like atoms of a non-metal or metalloid to those atoms.", "The values leave out spin–orbit coupling.", "The remaining notes are on the crystal's structure and ground state.", "r²SCAN binds trivalent Yb too weakly, by about 0.6 eV for each Yb atom beyond its usual error, and divalent YbCl₂ by 0.4, in our tests against measurement. It also puts Yb's filled 4f levels too high, which narrows the gap of a compound of divalent Yb or closes it.", "Beside the open 4f shell of trivalent Ce, Eu or Yb, the gap in r²SCAN usually opens at the 4f levels, and was 4 to 8 times too narrow in our tests on five oxides.", "With spin–orbit coupling a gap in r²SCAN is usually too narrow, so it needn't be nearer the real one than the gap without.", "r²SCAN can choose the wrong magnetic order, or give one to a crystal that really has none."], "caution": "The crystal's structure or ground state is in some doubt; see the notes after the results.", "values": {"mean_charges_e": {"K": 0.88, "Yb": 2.24, "Mo": 2.7, "O": -1.09}, "charges_of_unlike_sites_e": {"O1": -1.03, "O2": -1.0, "O3": -1.15, "O4": -1.17, "O5": -1.19, "O6": -1.06, "O7": -1.09, "O8": -1.04}, "mean_basin_volumes_Å3": {"K": 19.5, "Yb": 12.6, "Mo": 10.8, "O": 17.3}}, "structure": {"cell": {"a": 14.778, "b": 12.116, "c": 10.572, "beta": 114.32}, "sites": [["K", "4e", 0, 0.1075, 0.25], ["K", "8f", 0.2058, 0.3718, 0.5675], ["K", "8f", 0.2169, 0.0997, 0.063], ["Yb", "4e", 0, 0.6157, 0.25], ["Mo", "8f", 0.0903, 0.3646, 0.1375], ["Mo", "8f", 0.104, 0.1334, 0.6561], ["O", "8f", 0.0207, 0.0957, 0.9223], ["O", "8f", 0.0277, 0.3151, 0.4005], ["O", "8f", 0.1085, 0.4896, 0.2374], ["O", "8f", 0.0985, 0.3971, 0.9761], ["O", "8f", 0.1095, 0.2702, 0.7315], ["O", "8f", 0.1546, 0.1303, 0.5322], ["O", "8f", 0.1691, 0.0338, 0.7833], ["O", "8f", 0.1744, 0.2601, 0.2241]], "relaxed_in": "r²SCAN", "starting_structure": "a measured one from the Crystallography Open Database"}, "ground_state": {"method": "r²SCAN", "program": "our DFT code", "energy_above_hull_meV_per_atom": 0, "magnetic_order": "ferromagnetic", "kind_of_order_is_decided_in_this_method": false}, "notes_on_the_results": {"notes": ["The remaining notes are on the crystal's structure and ground state.", "The magnetic order is undecided, since the lowest states are too close to rank with confidence.", "The ground state's band edges weren't searched for again with spin–orbit coupling, so its gap with that may be too wide."]}, "run_times": {"this_property": ["Our DFT code, r²SCAN single point with Bader charges (52 atoms, 48 k-points, spin-polarised): 4.1 min on 16 vCPUs (AMD EPYC)."]}}